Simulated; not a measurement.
{"material": "amorphous Al₇₈Si₂₂ oxide", "family": "amorphous high-κ oxides", "design": {"base": "Al", "second": "Si", "second_percent": 22, "third": null, "third_percent": 0, "fourth": null, "fourth_percent": 0, "nitrogen": 0}, "nominal_atomic_percent": {"Al": 29.89, "O": 61.69, "Si": 8.43}, "method": "One cell of this glass, which learned potentials quenched from the melt and DFT then relaxed. One cell's values scatter about the glass's. Springs kept the hot anions from pairing. So fast a quench leaves more disorder than a real glass has, and the composition may really crystallise or unmix. VASP then calculated the cells in r²SCAN+rVV10 at one k-point, without spin. A cell counts as relaxed if no force is over 0.15 eV/Å. A learned potential proposes how the ions follow a strain or a field, and directions in which it slides are pinned. That can leave one cell's modulus a fifth too high. The moduli are Voigt's averages, an upper bound. Neighbours are counted within 1.32 times the cation's usual distance to its three nearest anions, and their means are over the cations. The mean bond length averages each kind of bond's median. The formation energy is from the elements' crystals and molecules, whose runs had their own cutoff and k-meshes, with no correction. The electrons' responses are plain r²SCAN's. The spectrum is of independent electrons on a finer mesh, with the empty bands raised by HSE06's shift. Tauc's line is fitted where α is 30,000 to 200,000 per cm, and no gap is given where it ends well below the cells' lowest transitions. The index is at 633 nm, from ε∞ in a finite field, with that spectrum's dispersion.", "check_against_measurements": {"summary": "Against measurements on dense films and bulk glasses of oxides and oxynitrides, this method's mean error, and its root-mean-square error in a change, were: density 1% low and 5% (45 cases); Young's modulus 18% low and 21% (29 cases); index 1% high and 3% (34 cases); dielectric constant κ 3% low and 37% (76 cases); Tauc gap 13% low and 23% (31 cases, and 1 with no value). Over amorphous materials of all sorts, they were 1% high and 2% for 50 bond lengths, and 1% high and 13% for 53 coordination numbers. No formation energy or thermal conductivity was compared.", "properties": {"density": {"bar": "met", "least_change_taken_as_resolved": "12%"}, "Young's modulus": {"bar": "missed, with an error in a change of 21% (23% among films), against a bar of 11% and 64% for predicting no change", "least_change_taken_as_resolved": "26%"}, "refractive index": {"bar": "missed, with an error in a change of 4.1% among films, against a bar of 3.5% and 19% for predicting no change", "least_change_taken_as_resolved": "7%"}, "dielectric constant κ": {"bar": "missed, with an error in a change of 37% (45% among films), against a bar of 15% and 90% for predicting no change", "least_change_taken_as_resolved": "57%"}, "Tauc gap": {"bar": "missed, with an error in a change of 23%, against a bar of 9% and 39% for predicting no change", "least_change_taken_as_resolved": "26%"}, "mean bond length": {"bar": "missed, with an error in a change of 2.7% among films, against a bar of 2% and 22% for predicting no change", "least_change_taken_as_resolved": "4%"}, "mean coordination number": {"bar": "missed, with an error in a change of 13% (15% among films), against a bar of 10% and 69% for predicting no change", "least_change_taken_as_resolved": "17%"}}}, "atoms_in_the_cell": {"Al": 30, "O": 63, "Si": 9}, "density_g_per_cm3": 3.003, "youngs_modulus_gpa": 136.655, "mean_coordination": 4.538, "mean_bond_length_angstrom": 1.784, "formation_energy_ev_per_atom": -3.147, "bulk_modulus_gpa": 105.902, "shear_modulus_gpa": 53.176, "failures": [], "structure_from_the_learned_potential": {"cubic_cell_side_angstrom": 10.475, "positions_angstrom": {"Al": [[1.744, 2.615, 4.186], [3.639, 4.209, 2.526], [3.674, 3.09, 0.131], [6.455, 0.139, 4.549], [2.516, 5.16, 6.148], [5.069, 2.157, 7.905], [8.308, 3.033, 0.589], [9.196, 9.277, 3.979], [4.969, 6.522, 0.929], [5.721, 1.634, 1.754], [8.967, 1.874, 3.086], [0.778, 0.267, 4.979], [7.155, 7.587, 3.208], [1.721, 0.568, 0.176], [1.755, 8.626, 2.631], [8.154, 3.106, 8.215], [5.228, 4.709, 8.494], [0.915, 3.508, 1.181], [2.017, 6.11, 0.656], [10.064, 6.982, 1.999], [6.545, 5.809, 5.489], [0.923, 5.438, 4.011], [5.074, 9.679, 6.865], [7.937, 2.974, 5.451], [8.273, 0.115, 9.597], [3.852, 10.332, 3.878], [9.385, 5.832, 6.552], [2.805, 8.657, 10.333], [9.522, 5.628, 9.852], [7.628, 7.927, 0.139]], "O": [[7.44, 5.879, 3.835], [1.763, 3.813, 2.782], [3.873, 3.409, 4.116], [4.928, 1.046, 0.241], [8.698, 9.346, 0.377], [4.822, 2.003, 6.184], [9.051, 6.805, 0.571], [8.113, 1.846, 9.618], [6.297, 3.987, 5.249], [0.556, 5.048, 0.277], [0.142, 1.774, 4.172], [6.449, 7.475, 1.496], [8.713, 4.137, 9.57], [0.32, 8.609, 1.501], [10.13, 6.215, 8.223], [3.386, 9.211, 7.114], [8.69, 3.563, 3.952], [8.499, 1.9, 6.853], [6.747, 9.711, 9.891], [2.081, 2.269, 0.391], [2.432, 9.808, 1.283], [8.558, 4.27, 6.698], [3.365, 7.27, 0.856], [7.304, 9.174, 3.962], [8.913, 10.086, 8.092], [8.946, 7.794, 3.054], [1.396, 6.709, 2.431], [9.305, 0.077, 2.655], [0.009, 0.53, 0.307], [4.387, 5.887, 2.659], [5.949, 8.391, 7.554], [4.068, 4.435, 6.53], [0.091, 6.181, 5.374], [1.341, 0.407, 6.647], [4.678, 3.08, 1.615], [4.414, 8.94, 9.865], [2.979, 4.628, 0.804], [9.918, 5.385, 2.85], [1.57, 7.322, 9.765], [2.077, 10.071, 9.209], [4.901, 9.918, 5.157], [4.073, 3.241, 8.922], [0.715, 9.245, 3.973], [7.892, 6.87, 6.366], [5.257, 5.56, 10.004], [5.971, 5.831, 7.296], [9.447, 10.171, 5.503], [2.469, 0.912, 4.162], [6.378, 3.314, 8.133], [5.085, 0.463, 8.259], [5.42, 7.025, 4.678], [5.264, 0.586, 3.07], [9.841, 2.762, 1.57], [7.448, 1.888, 1.723], [1.49, 4.033, 5.254], [7.745, 4.488, 1.569], [7.621, 1.5, 4.382], [7.631, 7.056, 9.084], [2.187, 5.967, 7.619], [2.768, 6.188, 4.678], [0.948, 8.416, 7.493], [6.91, 10.432, 6.333], [3.419, 8.473, 3.45]], "Si": [[8.387, 4.811, 2.98], [1.133, 7.0, 8.201], [5.256, 10.253, 9.75], [4.758, 3.417, 5.457], [6.872, 7.161, 7.69], [9.874, 9.913, 1.285], [8.453, 0.235, 6.702], [3.989, 6.956, 3.914], [1.957, 9.719, 7.549]]}}, "structure_relaxed_by_dft": {"cubic_cell_side_angstrom": 10.461, "positions_angstrom": {"Al": [[1.734, 2.614, 4.187], [3.645, 4.208, 2.528], [3.639, 3.14, 0.122], [6.437, 0.142, 4.536], [2.514, 5.16, 6.148], [5.058, 2.139, 7.912], [8.297, 3.015, 0.584], [9.18, 9.261, 3.974], [4.943, 6.538, 0.91], [5.712, 1.628, 1.742], [8.95, 1.869, 3.081], [0.773, 0.27, 4.976], [7.133, 7.582, 3.205], [1.727, 0.591, 0.174], [1.757, 8.608, 2.635], [8.133, 3.102, 8.205], [5.187, 4.712, 8.442], [0.897, 3.517, 1.188], [1.997, 6.119, 0.669], [10.044, 6.967, 1.999], [6.554, 5.802, 5.465], [0.925, 5.422, 3.999], [5.085, 9.666, 6.846], [7.926, 2.97, 5.446], [8.268, 0.1, 9.591], [3.841, 10.325, 3.864], [9.386, 5.822, 6.546], [2.795, 8.657, 10.333], [9.488, 5.629, 9.834], [7.611, 7.922, 0.125]], "O": [[7.432, 5.867, 3.817], [1.758, 3.816, 2.787], [3.881, 3.413, 4.111], [4.96, 0.987, 0.251], [8.678, 9.338, 0.403], [4.817, 1.995, 6.186], [9.03, 6.802, 0.575], [8.083, 1.829, 9.605], [6.295, 3.982, 5.24], [0.543, 5.057, 0.284], [0.132, 1.777, 4.174], [6.427, 7.475, 1.487], [8.715, 4.116, 9.558], [0.33, 8.587, 1.499], [10.123, 6.203, 8.215], [3.391, 9.205, 7.104], [8.67, 3.552, 3.941], [8.478, 1.894, 6.848], [6.756, 9.632, 9.844], [2.063, 2.297, 0.387], [2.427, 9.82, 1.293], [8.551, 4.265, 6.692], [3.336, 7.287, 0.898], [7.294, 9.175, 3.944], [8.907, 10.061, 8.083], [8.934, 7.777, 3.059], [1.384, 6.693, 2.457], [9.311, 0.078, 2.658], [0.014, 0.522, 0.29], [4.392, 5.882, 2.651], [5.935, 8.361, 7.535], [4.072, 4.432, 6.543], [0.107, 6.168, 5.368], [1.335, 0.42, 6.644], [4.658, 3.066, 1.592], [4.409, 8.885, 9.846], [2.969, 4.651, 0.82], [9.903, 5.367, 2.841], [1.572, 7.326, 9.759], [2.094, 10.076, 9.199], [4.885, 9.902, 5.142], [4.053, 3.23, 8.908], [0.721, 9.236, 3.972], [7.902, 6.866, 6.346], [5.203, 5.579, 9.954], [5.982, 5.817, 7.263], [9.435, 10.154, 5.497], [2.464, 0.924, 4.16], [6.357, 3.314, 8.124], [5.095, 0.442, 8.252], [5.442, 7.032, 4.652], [5.251, 0.602, 3.071], [9.823, 2.754, 1.574], [7.442, 1.879, 1.731], [1.5, 4.021, 5.259], [7.724, 4.471, 1.551], [7.606, 1.497, 4.385], [7.639, 7.019, 9.066], [2.197, 5.965, 7.621], [2.791, 6.176, 4.679], [0.947, 8.416, 7.49], [6.893, 10.405, 6.327], [3.419, 8.465, 3.446]], "Si": [[8.369, 4.795, 2.963], [1.133, 6.997, 8.197], [5.265, 10.194, 9.732], [4.757, 3.411, 5.458], [6.876, 7.146, 7.67], [9.874, 9.899, 1.285], [8.437, 0.228, 6.695], [4.0, 6.953, 3.906], [1.963, 9.715, 7.54]]}}, "run_times": ["melt and quench on the learned potential PET-MAD-S 1.6, 6 runs (99 to 102 atoms): 2,827 to 8,168 s each on 4 vCPUs (AMD EPYC, Intel Xeon).", "r²SCAN+rVV10 relaxation in VASP, 6 runs (99 to 102 atoms): 148 to 324 s each on 16 vCPUs (AMD EPYC, Intel Xeon).", "r²SCAN response to a field in VASP, 4 runs (99 to 102 atoms): 338 to 561 s each on 16 vCPUs (Intel Xeon).", "r²SCAN+rVV10 force constants in VASP, 4 runs (99 to 102 atoms): 400 to 535 s each on 16 vCPUs (AMD EPYC, Intel Xeon).", "r²SCAN+rVV10 elastic constants in VASP, with no result: 936 s on 16 vCPUs (AMD EPYC).", "HSE06 levels in VASP, 4 runs (99 to 102 atoms): 76 to 144 s each on 16 vCPUs (AMD EPYC, Intel Xeon).", "r²SCAN optical spectrum in VASP, 4 runs (99 to 102 atoms): 220 to 470 s each on 16 vCPUs (AMD EPYC, Intel Xeon).", "r²SCAN+rVV10 elastic constants in VASP, 5 runs (99 to 102 atoms): 489 to 933 s each on 16 vCPUs (AMD EPYC, Intel Xeon)."]}